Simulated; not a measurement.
{"formula": "Ag2InBS4", "space_group": "I-4", "property": "point defect", "of": {"defect": "interstitial H"}, "method": {"name": "HSE06 supercell at one k-point, with the atoms held where r²SCAN left them after a search in PBEsol, and corrected for its size", "program": "VASP 6.6.1, with our DFT code for the band gap and the permittivities, and pydefect 0.10.1 for the correction", "known_error": "Hydrogen's levels were 0.09 eV from measured ones on average in eight semiconductors."}, "notes": ["Charges from +1 to −1 were calculated, in a supercell of 48 atoms whose images lie 10.3 Å apart. There, at one mean-value k-point, away from Γ, VASP relaxed ten defect structures with PBEsol, and then, with r²SCAN, the best at each charge that the defect held. A relaxation stops, often at its first step in the second functional, once it is predicted to gain under 4 meV more in the first or 8 meV in the second, and that gain is counted. One that runs out of steps may have up to 50 meV left. The size correction (after Kumagai and Oba) uses a static permittivity of 9.6 to 10.1 by axis.", "Only its likeliest places were calculated, so a lower one may have been missed. Only the nearest neighbours are listed, so longer bonds may be left out.", "The remaining notes are on the crystal's structure and ground state.", "r²SCAN puts Cu's and Ag's filled d levels too high, so such a compound's gap is typically 0.6 to 1.1 eV too narrow, and can close."], "values": {"host_band_gap_eV": 2.15, "stable_charges": [1, -1], "transition_levels": [{"charges": "+1/-1", "above_valence_band_eV": 1.44, "below_conduction_band_eV": 0.7}]}, "structure": {"cell": {"a": 5.657, "c": 10.108}, "sites": [["Ag", "2a", 0, 0, 0], ["Ag", "2c", 0, 0.5, 0.25], ["In", "2b", 0, 0, 0.5], ["B", "2d", 0, 0.5, 0.75], ["S", "8g", 0.1993, 0.2954, 0.6437]], "relaxed_in": "r²SCAN", "starting_structure": "a calculated one, made by putting other elements into a structure from the Materials Project or the Crystallography Open Database and relaxing it with the learned potential PET-OMat"}, "ground_state": {"method": "r²SCAN", "program": "our DFT code", "energy_above_hull_meV_per_atom": 23, "magnetic_order": "none"}, "notes_on_the_results": {"notes": ["VASP then ran HSE06 on four of the defect's structures and on the perfect cell, with the atoms held. Those are the states that were stable in r²SCAN or might become so, and the hybrid hasn't tested any other charge. The valence-band top is the perfect cell's highest level, moved by r²SCAN's step from its k-point to the true top, and the gap of 2.1 eV is HSE06's by our DFT code.", "As the Fermi level rises through the gap, the defect's charge goes from +1 to −1. (+1/−1) lies 1.44 eV above the valence-band top and 0.70 eV below the conduction-band bottom. It takes more than one electron at once (negative U), and there the charge 0 lies 0.67 eV higher by a hydrogen-like estimate.", "Counting from the valence-band top, the study from r²SCAN's energies, in the same gap, has (+1/−1) at 1.36 eV.", "At a charge of +1, it has 1 S at 1.37 Å. At a charge of −1, it has 1 B at 1.20 Å, and one B atom has moved 1.2 Å towards it."]}, "run_times": {"this_property": ["Our DFT code, r²SCAN single point (8 atoms, 4×4×4 k-mesh): 4 s on 4 vCPUs (AMD EPYC 9R45).", "Our DFT code, HSE06 single point with band energies (8 atoms, 5×5×5 k-mesh, bands at 2 k-points): 61 s on 16 vCPUs (AMD EPYC).", "Our DFT code, r²SCAN single point with band energies (8 atoms, 5×5×5 k-mesh, bands at 4 k-points): 8 s on 4 vCPUs (AMD EPYC).", "Our DFT code, r²SCAN DFPT Γ-point phonons, permittivity and Born charges with their ground state (8 atoms, 5×5×5 k-mesh, further k-points of its own for the field's response): 37 s on 16 vCPUs (AMD EPYC).", "pydefect, finite-size charge corrections, 19 runs: 2 to 3 s each on 4 vCPUs, summing to 41 s.", "Its runs, timed or not, include those on the perfect crystal, and the semilocal search for the defect's structures."]}}